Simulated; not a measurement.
{"formula": "Sr2Cu2Sn3", "space_group": "Cmcm", "property": "relaxed structure and formation energy", "method": {"name": "r²SCAN", "program": "dft", "known_error": "On alloys and other crystals with few anions or none in our tests, it missed measured formation enthalpies by 0.05 eV per atom and volumes by 1.5% on average. Its competing phases and elements may have used any of our builds. Put on one zero, their energies agreed within 0.13 meV per atom in nine of ten, but about one magnetic run in fifty ended in another state."}, "notes": ["A learned potential took the relaxation's first steps, and DFT finished it. No distortion of lower symmetry was looked for, except any that an order of spins or orbitals brings, so the crystal may be unstable against one.", "The values with spin–orbit coupling rest on a further run, with no atom moved. All the others leave it out.", "The hull is built from a list of measured and predicted phases of these elements, in the same method. Most of those were relaxed by a learned potential and then loosely by DFT, which in a few left the potential's cell as it was.", "In our tests the cohesive energies of 22 transition metals missed by 0.4 eV per atom on average, and a compound carries its elements' errors in proportion.", "The states at the Fermi level are averaged over about 0.1 eV.", "A label such as Sr1 counts that element's sites, in the structure's order.", "The formation energy is relative to fcc Sr (ferromagnetic in r²SCAN, unlike the real metal; the moments lower that metal by about 8 meV per Sr atom), fcc Cu and grey Sn.", "Our list of phases has no other structure of this formula, so none was compared.", "r²SCAN puts grey tin, the reference for Sn, about 0.1 eV per atom too far below white tin, the metal (against the real difference in Mehl et al., arXiv:2010.07168). So a metal's formation energy can be about 0.1 eV too high for each Sn atom, as our fit to measured intermetallics also finds, with a wide scatter. That changes its energy above the hull only where elemental Sn is a competing phase."], "values": {"formation_energy_eV_per_atom": -0.409, "energy_above_hull_meV_per_atom": 85, "cohesive_energy_eV_per_atom": 3.43, "band_gap_eV": 0.0, "states_at_fermi_level_per_eV_per_atom": 0.38, "unenhanced_sommerfeld_coefficient_mJ_per_K2_per_mol_of_atoms": 0.89, "density_g_per_cm3": 6.16, "volume_Å3_per_atom": 25.34, "magnetic_order": "none", "formation_energy_with_spin_orbit_eV_per_atom": -0.41, "band_gap_with_spin_orbit_eV": 0.0, "states_at_fermi_level_with_spin_orbit_per_eV_per_atom": 0.38, "dimensions_of_bonding": 3, "is_polar": false, "nearest_neighbours_Å": {"Cu–Cu": 2.54, "Cu–Sn": 2.66, "Sr–Cu": 3.23, "Sr–Sn": 3.28}, "neighbours": {"Sr1": "9 Sn (4 at 3.31, 1 at 3.46 and 4 at 3.68 Å)", "Sr2": "6 Cu (2 at 3.23 and 4 at 3.42 Å) and 8 Sn (2 at 3.28, 4 at 3.39 and 2 at 3.87 Å)", "Cu": "1 Cu at 2.54 Å, 4 Sn (1 at 2.66, 2 at 2.79 and 1 at 2.99 Å) and 3 Sr (1 at 3.23 and 2 at 3.42 Å)", "Sn1": "6 Cu (4 at 2.79 and 2 at 2.99 Å) and 5 Sr (2 at 3.28, 1 at 3.46 and 2 at 3.87 Å)", "Sn2": "1 Cu at 2.66 Å, 2 Sn at 2.79 and 2.87 Å and 6 Sr (2 at 3.31, 2 at 3.39 and 2 at 3.68 Å)"}, "lowest_mixture_of_other_formulas": [{"formula": "SrCu2Sn2", "space_group": "C2/m", "share_of_atoms": 0.714, "formation_energy_eV_per_atom": -0.374, "structure_is_from": "the Materials Project"}, {"formula": "SrSn", "space_group": "Cmcm", "share_of_atoms": 0.286, "formation_energy_eV_per_atom": -0.795, "structure_is_from": "the Materials Project"}], "energy_above_that_mixture_meV_per_atom": 85}, "structure": {"cell": {"a": 4.769, "b": 20.233, "c": 7.354}, "sites": [["Sr", "4c", 0, 0.0528, 0.25], ["Sr", "4c", 0, 0.8354, 0.25], ["Cu", "8f", 0, 0.3112, 0.5774], ["Sn", "4c", 0, 0.2238, 0.25], ["Sn", "8f", 0, 0.4326, 0.06]], "relaxed_in": "r²SCAN", "before_relaxation": {"source": "a calculated one from the Alexandria database", "space_group": "Cmcm", "cell": {"a": 4.792, "b": 20.41, "c": 7.404}, "sites": [["Sr", "4c", 0, 0.0519, 0.25], ["Sr", "4c", 0, 0.8356, 0.25], ["Cu", "8f", 0, 0.3097, 0.5751], ["Sn", "4c", 0, 0.2233, 0.25], ["Sn", "8f", 0, 0.4321, 0.0588]]}}, "notes_on_the_results": {"notes": ["No moments survive from a start with parallel spins."]}, "run_times": {"relaxation_and_ground_state": ["The learned potential PET-MAD, first guess at the structure, which DFT may not use (14 atoms): 8 s on 4 vCPUs (AMD EPYC).", "r²SCAN single point, 2 runs (14 atoms): 35 s (36 k-points, spin-polarised) and 37 s (135 k-points, light settings) on 4 vCPUs (Intel Xeon).", "r²SCAN single point, 2 runs (14 atoms): 22 s (135 k-points, spin-polarised, light settings) and 24 s (288 k-points) on 16 vCPUs (Intel Xeon).", "r²SCAN relaxation, 2 runs (14 atoms, 4 steps): 16 s (135 k-points) and 32 s (288 k-points) on 16 vCPUs (Intel Xeon).", "r²SCAN single point with band energies (14 atoms, 120 k-points, bands at 152 k-points): 53 s on 16 vCPUs (Intel Xeon).", "r²SCAN single point with density of states (14 atoms, 48 k-points, 384-point k-mesh for the density of states): 30 s on 16 vCPUs (Intel Xeon).", "r²SCAN+SOC single point with density of states (14 atoms, 48 k-points, 384-point k-mesh for the density of states): 97 s on 16 vCPUs (Intel Xeon).", "Together these used 78 vCPU-minutes."]}}